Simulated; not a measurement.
{"material": "amorphous Sc₀.₇Mg₀.₃O₀.₈₂N₀.₃₅ on monolayer WS₂", "family": "amorphous insulators on monolayer channels", "design": {"channel": "WS2", "host": "Sc", "guest": "Mg", "share": 0.3, "nitrogen": 0.3}, "what": "one cell of amorphous Sc₀.₇Mg₀.₃O₀.₈₂N₀.₃₅", "formula": "Mg16Sc37N19O43", "method": "Quenched from the melt with the learned potential PET-MAD, which also gave the vibrations, and relaxed with its cell in r²SCAN (our DFT code). The gap with vibrations is from one snapshot, so its difference from the gap at rest is noisy. A gap is at Γ. It passes over one filled level for every 20 anions, and up to as many empty ones that are spread over fewer than ten atoms. Our DFT code is version 0.2.0, and VASP is version 6.6.1, in our patched build r10. PET-MAD gives forces in two ways, as the gradient of its energy and by a quicker direct prediction, which needn't agree with it. This cell was quenched with the gradient, and the glasses in the method's own check against measurements with the direct forces. The optical permittivity is from r²SCAN in VASP.", "check_against_measurements": {"summary": "This method failed its check, against 20 barriers for holes by photoemission on MoS₂ and WS₂ of one or more layers. A change of insulator was 1.31 eV off (root mean square), where 0.5 was allowed and predicting no change gives 1.28. The values were 1.0 eV off, and the worst, one each of TiO₂ and ZnO, 2.5 eV. Three changes of channel on silica were 0.95 eV off, against 0.57. Six conduction edges by internal photoemission were from 0.4 eV too low to 1.4 eV too high. These figures are from before hydrogen was tethered to the anions in the melt. The channel's gap, which the barrier for electrons subtracts, is unchecked, as are the density, the permittivity and the bonds.", "properties": {}}, "caveats": ["By our own rule, a cell is partly crystallised if its cations' strongest Bragg peak is over half a perfect crystal's. Glassy ones have 0.15 to 0.4 of it, and some lie between.", "The hybrid's gaps of these glasses can miss those of real films by about 2 eV either way. Silica's is 9.9 eV against a measured 8.9 (Afanas'ev and Stesmans, 2000)."], "quench_ps": 14.1, "partly_crystallised": false, "density_g_cm3": 3.546, "optical_permittivity_zz": 4.889, "gap_ev": {"r2scan": 2.886, "hse06": 3.736, "dielectric_dependent_pbe0": 4.111, "dielectric_dependent_pbe0_with_vibrations": 4.058}, "cations": {"Mg": {"anions_around": 4.875, "median_bond_angstrom": 2.095}, "Sc": {"anions_around": 5.622, "median_bond_angstrom": 2.132}}, "largest_force_left_ev_angstrom": 0.042, "structure_from_learned_potential": {"lattice_angstrom": [[11.212, 0.0, 0.0], [0.0, 11.212, 0.0], [0.0, 0.0, 11.212]], "sites_fractional": [["N", 0.3366, 0.8401, 0.2676], ["O", 0.7809, 0.465, 0.8176], ["Sc", 0.5411, 0.7304, 0.6093], ["N", 0.2822, 0.343, 0.8028], ["Sc", 0.9864, 0.7934, 0.6654], ["Sc", 0.7477, 0.0236, 0.7244], ["Mg", 0.989, 0.4279, 0.0396], ["Sc", 0.8885, 0.9963, 0.4967], ["N", 0.2033, 0.6441, 0.3821], ["Sc", 0.9308, 0.4894, 0.7235], ["O", 0.2373, 0.0146, 0.0867], ["Sc", 0.4695, 0.2775, 0.6124], ["Sc", 0.4572, 0.9926, 0.8159], ["O", 0.483, 0.0264, 0.1528], ["Mg", 0.4137, 0.6712, 0.9485], ["Sc", 0.3572, 0.1606, 0.113], ["Mg", 0.1715, 0.9541, 0.2479], ["O", 0.6077, 0.1747, 0.3151], ["O", 0.005, 0.5276, 0.8839], ["Mg", 0.9953, 0.6365, 0.1833], ["O", 0.7406, 0.1035, 0.1291], ["Mg", 0.26, 0.4184, 0.9728], ["Sc", 0.5458, 0.9929, 0.5594], ["Sc", 0.4903, 0.4834, 0.1391], ["O", 0.4552, 0.6476, 0.4513], ["O", 0.6729, 0.646, 0.9736], ["Sc", 0.6084, 0.522, 0.8558], ["Sc", 0.3147, 0.7849, 0.4517], ["O", 0.2192, 0.2848, 0.0825], ["O", 0.6294, 0.4113, 0.2325], ["N", 0.5195, 0.6598, 0.7749], ["O", 0.4075, 0.1328, 0.9245], ["O", 0.7358, 0.956, 0.8999], ["Mg", 0.6444, 0.2526, 0.1447], ["O", 0.2573, 0.7715, 0.0194], ["O", 0.9087, 0.8136, 0.4825], ["N", 0.1475, 0.5384, 0.1049], ["O", 0.8413, 0.1715, 0.7917], ["O", 0.9926, 0.145, 0.5032], ["Sc", 0.6288, 0.9721, 0.0533], ["Sc", 0.6556, 0.7813, 0.8436], ["Sc", 0.7416, 0.6866, 0.1343], ["Sc", 0.3815, 0.4899, 0.7578], ["Sc", 0.2558, 0.7891, 0.7298], ["N", 0.1294, 0.36, 0.4294], ["O", 0.8576, 0.0108, 0.315], ["O", 0.8291, 0.7318, 0.8], ["N", 0.4023, 0.8613, 0.6081], ["Sc", 0.8999, 0.1745, 0.2373], ["O", 0.3465, 0.4279, 0.5846], ["Sc", 0.7193, 0.3053, 0.7546], ["Mg", 0.0696, 0.5358, 0.44], ["Sc", 0.9459, 0.3133, 0.4972], ["O", 0.7242, 0.0666, 0.5258], ["N", 0.5516, 0.9111, 0.3989], ["O", 0.9654, 0.5953, 0.5841], ["O", 0.5723, 0.1153, 0.7192], ["O", 0.8584, 0.5249, 0.1069], ["Sc", 0.3755, 0.8852, 0.0982], ["Mg", 0.0715, 0.7776, 0.4179], ["O", 0.6706, 0.2579, 0.9494], ["Sc", 0.2677, 0.0005, 0.5943], ["O", 0.3738, 0.4509, 0.2784], ["Sc", 0.5445, 0.7669, 0.29], ["O", 0.448, 0.6667, 0.1386], ["O", 0.2255, 0.9964, 0.4155], ["N", 0.2802, 0.9702, 0.7912], ["O", 0.077, 0.1231, 0.2506], ["Sc", 0.0862, 0.1557, 0.0599], ["O", 0.1892, 0.1623, 0.6384], ["N", 0.0782, 0.804, 0.8357], ["N", 0.9697, 0.9993, 0.0282], ["Sc", 0.1681, 0.1745, 0.3971], ["Mg", 0.6992, 0.2463, 0.451], ["O", 0.9319, 0.5721, 0.34], ["O", 0.8405, 0.3053, 0.345], ["Mg", 0.3213, 0.515, 0.4349], ["O", 0.056, 0.8205, 0.2487], ["N", 0.9381, 0.2578, 0.0758], ["O", 0.5502, 0.3471, 0.471], ["Sc", 0.9109, 0.8979, 0.1702], ["Sc", 0.2645, 0.6708, 0.2039], ["Mg", 0.8, 0.4632, 0.2586], ["Sc", 0.1921, 0.3399, 0.6373], ["Mg", 0.4748, 0.2939, 0.315], ["Mg", 0.206, 0.3958, 0.2299], ["Mg", 0.4043, 0.0233, 0.3433], ["N", 0.4485, 0.4805, 0.9558], ["O", 0.4767, 0.2905, 0.1085], ["N", 0.9216, 0.9713, 0.6823], ["Sc", 0.8197, 0.6609, 0.4536], ["Mg", 0.8486, 0.6043, 0.9357], ["O", 0.6342, 0.8768, 0.6872], ["N", 0.5462, 0.3741, 0.7497], ["Sc", 0.4952, 0.2919, 0.9149], ["N", 0.6878, 0.6337, 0.311], ["N", 0.9028, 0.7496, 0.0585], ["O", 0.0155, 0.3392, 0.6747], ["Sc", 0.8326, 0.1489, 0.9754], ["N", 0.1568, 0.8168, 0.581], ["Mg", 0.2594, 0.1636, 0.8196], ["Sc", 0.6732, 0.0104, 0.3044], ["O", 0.4125, 0.1139, 0.533], ["O", 0.33, 0.1849, 0.2956], ["Sc", 0.5908, 0.526, 0.4252], ["Sc", 0.1288, 0.657, 0.9391], ["O", 0.1008, 0.1249, 0.8746], ["O", 0.505, 0.8692, 0.9474], ["Sc", 0.1555, 0.9444, 0.9273], ["Sc", 0.9097, 0.8615, 0.9102], ["Sc", 0.0071, 0.1341, 0.7151], ["O", 0.2667, 0.6225, 0.8247], ["O", 0.7885, 0.3284, 0.5877], ["O", 0.6783, 0.6117, 0.5534], ["N", 0.6817, 0.8576, 0.1779]]}, "structure_after_r2scan": {"lattice_angstrom": [[11.322, 0.102, 0.032], [0.102, 11.162, 0.075], [0.032, 0.075, 11.142]], "sites_fractional": [["N", 0.3391, 0.8386, 0.2663], ["O", 0.78, 0.4653, 0.816], ["Sc", 0.5451, 0.7338, 0.6128], ["N", 0.2789, 0.343, 0.8004], ["Sc", 0.9915, 0.7936, 0.666], ["Sc", 0.7453, 0.0259, 0.7235], ["Mg", 0.992, 0.4272, 0.0415], ["Sc", 0.8883, 0.9963, 0.4967], ["N", 0.2081, 0.6463, 0.3859], ["Sc", 0.9316, 0.4915, 0.7262], ["O", 0.2372, 0.0151, 0.0847], ["Sc", 0.4685, 0.2779, 0.6133], ["Sc", 0.4569, 0.9916, 0.8121], ["O", 0.479, 0.025, 0.1539], ["Mg", 0.4098, 0.668, 0.9487], ["Sc", 0.3552, 0.1615, 0.1112], ["Mg", 0.1745, 0.9538, 0.247], ["O", 0.6043, 0.1722, 0.3154], ["O", 0.0054, 0.5275, 0.8851], ["Mg", 0.9944, 0.6325, 0.184], ["O", 0.7406, 0.1017, 0.1304], ["Mg", 0.2597, 0.4183, 0.972], ["Sc", 0.5431, 0.995, 0.5582], ["Sc", 0.4897, 0.4823, 0.1386], ["O", 0.4619, 0.6478, 0.4525], ["O", 0.6735, 0.6436, 0.9756], ["Sc", 0.6062, 0.5235, 0.8559], ["Sc", 0.3177, 0.7884, 0.4509], ["O", 0.2158, 0.2845, 0.0807], ["O", 0.6307, 0.4123, 0.2262], ["N", 0.5177, 0.665, 0.7791], ["O", 0.4078, 0.1333, 0.9228], ["O", 0.7367, 0.9572, 0.9012], ["Mg", 0.6432, 0.2522, 0.1458], ["O", 0.2568, 0.7721, 0.018], ["O", 0.9135, 0.8138, 0.4817], ["N", 0.147, 0.5396, 0.107], ["O", 0.8388, 0.1729, 0.7894], ["O", 0.9892, 0.1452, 0.4988], ["Sc", 0.6269, 0.9752, 0.0544], ["Sc", 0.6568, 0.7831, 0.848], ["Sc", 0.7417, 0.6872, 0.1359], ["Sc", 0.3791, 0.4879, 0.7564], ["Sc", 0.2601, 0.7887, 0.7311], ["N", 0.1268, 0.3568, 0.4272], ["O", 0.8571, 0.0066, 0.3144], ["O", 0.8302, 0.7322, 0.8028], ["N", 0.4031, 0.8637, 0.6114], ["Sc", 0.8999, 0.1712, 0.2376], ["O", 0.3432, 0.4279, 0.5831], ["Sc", 0.7187, 0.3095, 0.7494], ["Mg", 0.0759, 0.5359, 0.4408], ["Sc", 0.9438, 0.3159, 0.4925], ["O", 0.7224, 0.0635, 0.5229], ["N", 0.5482, 0.9097, 0.3999], ["O", 0.972, 0.5975, 0.5867], ["O", 0.5724, 0.1205, 0.7161], ["O", 0.8622, 0.525, 0.1083], ["Sc", 0.3758, 0.8846, 0.0944], ["Mg", 0.0764, 0.7796, 0.4194], ["O", 0.6698, 0.256, 0.95], ["Sc", 0.2659, 0.0012, 0.5953], ["O", 0.3705, 0.45, 0.2756], ["Sc", 0.5431, 0.7656, 0.2912], ["O", 0.4471, 0.6658, 0.138], ["O", 0.2294, 0.9938, 0.4147], ["N", 0.2806, 0.9706, 0.794], ["O", 0.0759, 0.1194, 0.2497], ["Sc", 0.0853, 0.1554, 0.0578], ["O", 0.1837, 0.1622, 0.634], ["N", 0.0782, 0.8046, 0.8366], ["N", 0.972, 0.9979, 0.0269], ["Sc", 0.1656, 0.1723, 0.3978], ["Mg", 0.6969, 0.2444, 0.4484], ["O", 0.9353, 0.5668, 0.3436], ["O", 0.8376, 0.3028, 0.3416], ["Mg", 0.3309, 0.5189, 0.4332], ["O", 0.0629, 0.8189, 0.2475], ["N", 0.9361, 0.2571, 0.0745], ["O", 0.5482, 0.3477, 0.4697], ["Sc", 0.9171, 0.8967, 0.1701], ["Sc", 0.2632, 0.6709, 0.2047], ["Mg", 0.7983, 0.4627, 0.258], ["Sc", 0.1893, 0.3398, 0.6346], ["Mg", 0.4703, 0.292, 0.3158], ["Mg", 0.207, 0.3928, 0.2322], ["Mg", 0.4047, 0.022, 0.3372], ["N", 0.446, 0.4783, 0.9544], ["O", 0.4755, 0.2885, 0.1093], ["N", 0.9192, 0.9718, 0.684], ["Sc", 0.8261, 0.6601, 0.4573], ["Mg", 0.8478, 0.6028, 0.9373], ["O", 0.6314, 0.8798, 0.6905], ["N", 0.5456, 0.3775, 0.7476], ["Sc", 0.4978, 0.2897, 0.915], ["N", 0.6941, 0.631, 0.3156], ["N", 0.901, 0.7506, 0.0603], ["O", 0.012, 0.3398, 0.6713], ["Sc", 0.8305, 0.1495, 0.9745], ["N", 0.1599, 0.8195, 0.5828], ["Mg", 0.2579, 0.1632, 0.82], ["Sc", 0.6741, 0.0074, 0.3071], ["O", 0.4087, 0.1164, 0.5371], ["O", 0.3263, 0.1861, 0.2946], ["Sc", 0.5997, 0.5271, 0.4357], ["Sc", 0.1278, 0.6565, 0.9402], ["O", 0.0992, 0.126, 0.872], ["O", 0.5074, 0.8745, 0.9477], ["Sc", 0.1546, 0.9427, 0.9287], ["Sc", 0.9087, 0.8627, 0.9086], ["Sc", 0.0045, 0.1361, 0.7142], ["O", 0.2661, 0.6212, 0.8268], ["O", 0.7842, 0.3306, 0.5808], ["O", 0.6852, 0.6152, 0.5599], ["N", 0.6758, 0.8563, 0.1794]]}, "run_times": ["r²SCAN and HSE06 on the channel in our DFT code, 2 runs (3 to 12 atoms): 22 to 28 s each on 16 vCPUs (AMD EPYC, Intel Xeon).", "melt and quench of the film with PET-MAD, 16 runs (142 atoms): 1,561 to 2,789 s each on 4 vCPUs (AMD EPYC).", "relaxation of the sheet on the film with PET-MAD and D3, 16 runs (178 atoms): 333 to 704 s each on 4 vCPUs (AMD EPYC).", "r²SCAN+rVV10 relaxation of the stack in our DFT code, 16 runs (178 atoms): 73 to 138 s each on 16 vCPUs (AMD EPYC, Intel Xeon).", "melt, quench and vibrations of the glass with PET-MAD, on its energy's gradient, 6 runs (115 atoms): 2,660 to 3,699 s each on 4 vCPUs (AMD EPYC, Intel Xeon).", "r²SCAN relaxation of the glass in our DFT code, 6 runs (115 atoms): 99 to 549 s each on 16 vCPUs (AMD EPYC, Intel Xeon).", "levels of the glass in our DFT code, once with HSE06 and twice with dielectric-dependent PBE0, 6 runs (115 atoms): 257 to 575 s each on 16 vCPUs (AMD EPYC, Intel Xeon)."]}